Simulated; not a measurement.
{"formula": "CdGeAs2", "space_group": "I-42d", "property": "vacancy", "of": {"defect": "Cd vacancy", "charge": 0}, "method": {"name": "r²SCAN+rVV10 supercell, relaxed in a fixed cell", "program": "dft", "known_error": "In 25 pure metals the vacancy's energy was 0.3 eV from the measured one on average and up to 1.1 eV off, and five vacancies other than O's in compounds with a gap were 0.2 to 1.1 eV too low; no alloy or metallic compound was checked, and of magnetic compounds only two oxides, whose O vacancies were 0.3 and 0.9 eV too high."}, "notes": ["It is in a supercell of 64 atoms that repeats every 11.9 Å.", "In the compound the chemical potential of Cd is at most its element's, and wherever it is lower, the vacancy costs less by as much.", "This functional tends to spread holes that may really be localised, with a distortion and a deep level, and no starting structure was made to localise a single one.", "Only the neutral defect was calculated, though in a crystal with a gap a charged one may cost less."], "caution": "Some of these results are doubtful; see the notes after them.", "structure": {"cell": {"a": 5.957, "c": 11.236}, "sites": [["Cd", "4a", 0, 0, 0], ["Ge", "4b", 0, 0, 0.5], ["As", "8d", 0.2784, 0.25, 0.125]], "relaxed_in": "r²SCAN+rVV10", "starting_structure": "a calculated one from the Materials Project"}, "values": {"formation_energy_with_its_atom_put_in_its_element_eV": 1.76, "the_same_with_no_atom_moved_eV": 2.64, "element_as": "hcp Cd (space group P6_3/mmc)", "change_of_net_moment_muB": 0.0}, "ground_state": {"method": "r²SCAN+rVV10", "program": "dft", "energy_above_hull_meV_per_atom": 0, "magnetic_order": "none"}, "notes_on_the_results": {"notes": ["Relaxing moves the nearest atoms: 4 As by 0.35 Å inwards.", "The crystal's gap in r²SCAN+rVV10 is 0.16 eV, and the vacancy leaves 2.0 holes in the valence band or near it. Electrons or holes crowd the band of so small a cell, and an estimate of that, 0.46 eV, has been taken off the energy. Even so, the vacancy's energy can lie 0.5 eV from a lone one's.", "A learned potential (PET-OMat) gave DFT its first guess, and found no other low minimum by pushing the atoms around this vacancy. From the undistorted crystal, DFT reached the same energy. Two further starting structures for DFT had a new bond between two of the vacancy's anions. Those gave no clearly lower form.", "The remaining notes are on the crystal's structure and ground state.", "In r²SCAN+rVV10, a gap as narrow as this crystal's is often half the real one, or less."]}, "run_times": {"this_property": ["The learned potential PET-OMat, relaxations of a supercell with a vacancy (63 atoms, 1 defect position): 21 s on 16 vCPUs (AMD EPYC).", "r²SCAN+rVV10 relaxation in a fixed cell, 5 runs (9 k-points): from 50 s (64 atoms, 5 steps) to 2.4 min (63 atoms, 8 steps) on 16 vCPUs (AMD EPYC), summing to 7.3 min.", "r²SCAN+rVV10 single point, 10 runs (63 atoms): from 27 s (9 k-points) to 1.8 min (9 k-points, spin-polarised) on 16 vCPUs, summing to 12 min.", "r²SCAN+rVV10 single point (8 atoms, 72 k-points): 9 s on 4 vCPUs (AMD EPYC).", "Together these used 5.4 vCPU-hours.", "Its runs, timed or not, include those on the perfect crystal, but not any shared ones behind its element's energy."]}}